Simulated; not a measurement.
{"formula": "HfZr3O8", "space_group": "P1", "property": "band gap under pressure", "method": {"name": "r²SCAN, from cells of slightly less and more volume with the shape and atoms relaxed, at 0 K", "program": "dft", "known_error": "In our tests of r²SCAN on nine mostly stiff crystals without moments, the gap's dE/d ln V was on average 1.0 eV from the measured one and its dE/dP 7 meV per GPa, though a soft crystal's error per GPa can be many times that."}, "notes": ["The slopes leave out spin–orbit coupling, which can change them.", "The remaining notes are on the crystal's structure and ground state.", "The gap in r²SCAN is typically 20 to 30% too narrow, by our tests."], "caution": "Some of these results are doubtful; see the notes after them.", "values": {"gap_slope_with_pressure_meV_per_GPa": null, "gap_slope_with_log_volume_eV": null, "least_direct_gap_slope_with_log_volume_eV": -1.19, "hydrostatic_bulk_modulus_GPa": 209}, "structure": {"cell": {"a": 5.062, "b": 5.088, "c": 5.276, "alpha": 89.92, "beta": 89.98, "gamma": 89.85}, "sites": [["Hf", "1a", 0, 0, 0], ["Zr", "1a", 0.0015, 0.4996, 0.5627], ["Zr", "1a", 0.534, 0.9992, 0.501], ["Zr", "1a", 0.5339, 0.4999, 0.0624], ["O", "1a", 0.1996, 0.8585, 0.6688], ["O", "1a", 0.2, 0.3551, 0.8999], ["O", "1a", 0.3337, 0.8597, 0.1672], ["O", "1a", 0.3392, 0.361, 0.4006], ["O", "1a", 0.732, 0.7508, 0.8025], ["O", "1a", 0.7329, 0.2495, 0.7626], ["O", "1a", 0.8059, 0.7519, 0.3005], ["O", "1a", 0.807, 0.2502, 0.261]], "relaxed_in": "r²SCAN", "starting_structure": "an ordered model of a disordered alloy, made by putting other elements into a structure from the Materials Project or the Crystallography Open Database and relaxing it with the learned potential PET-OMat"}, "ground_state": {"method": "r²SCAN", "program": "dft", "energy_above_hull_meV_per_atom": 18, "band_gap_eV": 4.43, "band_gap_with_spin_orbit_eV": 4.42, "magnetic_order": "none"}, "notes_on_the_results": {"notes": ["With 2% less and more volume (steps of 0.02 in ln V), and the shape and atoms relaxed, the pressure changes by +4.42 and −3.95 GPa, which is a bulk modulus of 209 GPa. Each 1% of volume changes a by 0.29%, b by 0.35% and c by 0.37%, and the angles too.", "The r²SCAN gap changes by +68 meV when squeezed and by −42 meV when stretched. Those make no single slope. The squeezed side alone gives a dE/d ln V of −3.40 eV and the stretched side −2.08, and neither counts as a result.", "The least direct gap changes by +27 meV when squeezed and by −21 meV when stretched, so its dE/d ln V is −1.19 eV and its dE/dP is 5.7 meV per GPa."]}, "run_times": {"this_property": ["r²SCAN relaxation in a fixed cell, 11 runs (12 atoms, 288 k-points): from 18 s (1 step) to 44 s (5 steps) on 16 vCPUs (AMD EPYC), summing to 6.2 min.", "r²SCAN single point with band energies, 3 runs (12 atoms, bands at 71 k-points): from 19 s to 20 s (both of those: 72 k-points) on 4 vCPUs (AMD EPYC), summing to 59 s.", "Together these used 1.7 vCPU-hours."]}}